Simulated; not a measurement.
{"formula": "Sn3GeSe4", "space_group": "Pmn2_1", "property": "Bader charges", "method": {"name": "r²SCAN+rVV10, with Bader's analysis of the density", "program": "our DFT code", "known_error": "In our tests on over 100 crystals, our DFT code's and VASP's mean charges of an element differed by 0.01 e in the median, and by about 0.3 e at most, in perchlorates, where our DFT code's match a calculation with all the electrons."}, "notes": ["A Bader charge is not an oxidation state: in a salt it's usually smaller, and in an alloy it also counts how the atoms share the space.", "Our own script averages the atoms' charges, and gives any maximum of the density on a bond between two like atoms of a non-metal or metalloid to those atoms.", "The values leave out spin–orbit coupling.", "The remaining notes are on the crystal's structure and ground state.", "The ground state's two gaps alone don't show whether spin–orbit coupling has inverted the bands.", "With spin–orbit coupling a gap in r²SCAN+rVV10 is usually too narrow, unless the bands are inverted, so it needn't be nearer the real one than the gap without."], "caution": "The crystal's structure or ground state is in some doubt; see the notes after the results.", "values": {"mean_charges_e": {"Sn": 0.92, "Ge": 0.68, "Se": -0.86}, "mean_basin_volumes_Å3": {"Sn": 23.6, "Ge": 20.8, "Se": 29.8}}, "structure": {"cell": {"a": 11.83, "b": 5.971, "c": 5.974}, "sites": [["Sn", "2a", 0, 0.2412, 0], ["Sn", "4b", 0.2498, 0.7526, 0.0022], ["Ge", "2a", 0, 0.7867, 0.4833], ["Se", "2a", 0, 0.2181, 0.5234], ["Se", "2a", 0, 0.7676, 0.0514], ["Se", "4b", 0.2446, 0.7547, 0.5251]], "relaxed_in": "r²SCAN+rVV10", "starting_structure": "a calculated one from the Alexandria database"}, "ground_state": {"method": "r²SCAN+rVV10", "program": "our DFT code", "energy_above_hull_meV_per_atom": 55, "magnetic_order": "none"}, "notes_on_the_results": {"notes": ["The remaining notes are on the crystal's structure and ground state.", "Another structure of this formula, one from OQMD in space group Pm, lies 41 meV per atom below the crystal.", "In r²SCAN+rVV10, a gap as narrow as this crystal's is often half the real one, or less."]}, "run_times": {"this_property": ["Our DFT code, r²SCAN+rVV10 single point with Bader charges (16 atoms, 100 k-points): 27 s on 16 vCPUs (AMD EPYC)."]}}